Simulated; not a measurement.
{"formula": "Sc5Pd6Ga", "space_group": "Immm", "property": "plasma frequency and Fermi velocity", "method": {"name": "r²SCAN", "program": "The DFT code and BoltzTraP2 26.3.1", "known_error": "In our tests on 28 metals, its plasma frequencies missed the measured ones by 13% in the median and were mostly too high, most of all in the magnets Fe and FeSn, at 1.7 and 2.6 times the measured."}, "notes": ["BoltzTraP2 interpolated the bands from 3112 irreducible k-points. The sums over the Fermi surface are at 300 K, without spin–orbit coupling. The plasma frequency is Drude's, unscreened. All electrons are taken to have one mean free path λ, which isn't calculated. Correlations that make electrons heavier are left out."], "values": {"plasma_frequency_eV": 4.52, "rms_fermi_velocity_1e5_m_per_s": 4.98, "resistivity_times_mean_free_path_1e-16_ohm_m2": 12.7, "lowest_plasma_frequency_eV": 3.93, "highest_plasma_frequency_eV": 5.34, "resistivity_times_mean_free_path_along_best_axis_1e-16_ohm_m2": 9.55, "resistivity_times_mean_free_path_along_worst_axis_1e-16_ohm_m2": 15.7}, "structure": {"cell": {"a": 4.601, "b": 6.557, "c": 13.737}, "sites": [["Sc", "2a", 0, 0, 0], ["Sc", "4i", 0, 0, 0.3413], ["Sc", "4j", 0.5, 0, 0.1698], ["Pd", "4h", 0, 0.2603, 0.5], ["Pd", "8l", 0, 0.2511, 0.1661], ["Ga", "2d", 0.5, 0, 0.5]], "relaxed_in": "r²SCAN", "starting_structure": "a calculated one from the Alexandria database"}, "ground_state": {"method": "r²SCAN", "program": "dft", "energy_above_hull_meV_per_atom": 36, "magnetic_order": "none"}, "notes_on_the_results": {"notes": ["The plasma frequency is 5.34 eV along b, 4.15 along a and 3.93 along c, with a root mean square of 4.52. On their own k-mesh, these sums have 0.54 states per eV and atom at the Fermi level.", "The resistivity times λ is 9.55 × 10⁻¹⁶ Ω m² along b, 14.6 along a and 15.7 along c, with a harmonic mean of 12.7."]}, "run_times": {"this_property": ["r²SCAN single point with band energies, 13 runs (12 atoms, 240 k-points): from 10 s (bands at 66 k-points) to 61 s (bands at 320 k-points) on 16 vCPUs, summing to 5.5 min.", "BoltzTraP2, band interpolation and Boltzmann transport, 5 runs (12 atoms, 8 bands): from 3 s (66 irreducible k-points) to 83 s (3,112 irreducible k-points) on 4 vCPUs (AMD EPYC), summing to 1.8 min.", "Together these used 96 vCPU-minutes."]}}